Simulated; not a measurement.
{"material": "amorphous SiO₂/largely crystalline HfO₂ with an oxide layer of 75% Al and 25% Lu", "family": "dipole layers between amorphous silica and largely crystalline hafnia", "design": {"dopant": "Al", "codopant": "Lu", "share": 25}, "added_cations_1e14_per_cm2": {"Al": 5.44, "Lu": 1.81}, "method": "Learned potentials made this structure. NEP89 quenched the two films, and PET-MAD relaxed them, and then, with every mass set to 25 u, melted the middle of the stack at 5000 K, held it at 3200 K for 4.5 ps, cooled it to 1400 K in 9 ps and then to 100 K, and relaxed it. r²SCAN at 500 eV (PAW, Γ point, dipole correction) then relaxed it for up to 12 steps, towards 0.12 eV/Å. Atoms tagged 0 stayed where the potentials put them, and those tagged 2 moved as one body. The undoped stacks' and crystalline oxides' values were calculated beforehand in the DFT code, with the same PAW files. A threshold shift is the vacuum step of a blank, which is the same stack with a layer of HfO₂, less this stack's.", "check_against_measurements": "This method missed its check: for six elements, differences between mean shifts were 0.32 V off, where 0.25 was allowed and predicting no change gives 0.44. That supports a large change's direction, and not its size. The other quantities are unchecked. Measured with Al alone, in other stacks: +40 mV for each 10¹⁴/cm² (Suarez-Segovia et al., IEEE Electron Device Letters), and +0.12 V for 0.56 nm of its oxide (Zheng et al., IEEE Transactions on Electron Devices, 2022). No measured shift was compared for Lu.", "limits": "There is no silicon channel, gate metal or fixed charge, and the layer was put at the interface by hand. The potentials have no explicit long-range electrostatics. PET-MAD's energies favour large dipoles more than r²SCAN's do, so it probably exaggerates differences between layers. The slab's free faces can set its gap. The melt's height is fixed by an assumed volume for each oxide, which the added thickness mostly repeats.", "note": "This is one small glass. Its step scatters from glass to glass by 0.6 to 1.2 V, depending on the layer, so only the mean of many is a prediction. A state's shares are as the DFT code divides it among the atoms, and another division would give other shares.", "zero_of_the_shifts": "The blank only adds HfO₂ to HfO₂, which should shift nothing, yet its vacuum step lies 0.26 ± 0.05 V from that of the stack with no layer, for an unknown cause. So the zero of these shifts is unsure by about that much, and those from the blank were mostly more negative than the measured ones. This layer's mean shift is negative from the blank and positive from the stack with no layer, so the calculation doesn't show which way it moves a threshold.", "threshold_shift_of_all_cells_V": {"mean": -0.041, "standard_error": 0.077, "cells": 127, "mean_from_the_stack_with_no_layer": 0.223}, "r2SCAN": {"vacuum_step_hafnia_less_silica_eV": -0.824, "slab_gap_eV": 4.398, "highest_filled_state_shares": {"O": 0.95, "Si": 0.0, "Hf": 0.04, "Lu": 0.0, "Al": 0.0}, "lowest_empty_state_shares": {"O": 0.39, "Si": 0.0, "Hf": 0.61, "Lu": 0.0, "Al": 0.0}, "threshold_shift_V": -0.183, "largest_force_left_eV_per_angstrom": 0.068, "dopants": {"Al": {"effective_coordination_number": 4.08, "oxygen_bond_angstrom": 1.78, "share_of_its_oxygens_on_Si": 0.33, "share_of_its_oxygens_on_Hf": 0.76}, "Lu": {"effective_coordination_number": 5.4, "oxygen_bond_angstrom": 2.232, "share_of_its_oxygens_on_Si": 0.58, "share_of_its_oxygens_on_Hf": 0.33}}, "Si_O_Si_bridges": 41, "oxygens_on_one_Si": 14, "O_O_bonds": 0}, "structure_from_the_learned_potentials": {"cell_angstrom": [10.5, 10.5, 29.0], "elements": "O Si O Si O O O O O O Si O Si O O O O Si O Si O O O Si O O Si O O O O Si Si Si O O Si O Si O O O O O O O Si Si Si O Si O Si Si O Si O O O O Si O Si Si O O O O O O Si O O Hf O O Hf Hf Hf Hf O Hf O O Hf O Hf Hf Hf Hf O Hf O O O Hf O O Hf Hf O O O O O O O O O O O Hf Hf O O O O O Hf O Hf Hf O Hf Hf O O O Hf O O O O O O O Hf O O O O O O O Lu Al O O O Lu O O Al O Al Al Al Al O O O O O O", "tags": "01110011101001001010010001100110000011100011000111010000011110111111101121121222211212222111122112211222212212121121222121121112222112111112121111111111111111111111", "positions_angstrom": [[3.092, 1.121, 7.77], [2.406, 10.052, 11.252], [5.13, 6.174, 10.13], [8.433, 8.732, 10.706], [2.183, 6.984, 5.979], [3.866, 6.94, 8.02], [1.677, 2.158, 9.827], [9.759, 8.403, 9.794], [5.926, 2.964, 14.103], [9.058, 6.115, 8.688], [1.049, 8.988, 17.963], [5.565, 9.463, 7.612], [1.804, 0.98, 8.736], [10.372, 6.088, 10.799], [3.583, 2.873, 5.956], [0.832, 9.074, 6.618], [10.083, 3.459, 10.044], [8.568, 6.41, 7.178], [1.987, 10.17, 9.682], [7.041, 9.083, 8.174], [3.903, 4.361, 8.253], [1.951, 8.524, 11.673], [1.005, 6.893, 8.291], [4.42, 4.039, 6.739], [9.868, 6.897, 6.289], [8.086, 7.219, 11.39], [4.895, 9.536, 12.634], [9.535, 0.22, 5.61], [8.294, 2.97, 8.239], [1.851, 0.67, 12.242], [2.576, 9.517, 17.906], [8.001, 0.454, 6.142], [0.483, 0.132, 6.344], [3.167, 1.306, 6.165], [6.786, 10.088, 5.404], [8.024, 4.979, 6.555], [2.732, 4.716, 11.699], [4.078, 4.711, 14.969], [4.939, 4.239, 13.713], [7.524, 7.674, 7.42], [7.779, 2.079, 5.964], [0.487, 0.898, 7.791], [7.138, 8.958, 9.759], [8.736, 10.06, 11.568], [7.997, 10.326, 7.671], [5.934, 3.531, 6.946], [3.774, 6.914, 6.375], [8.501, 3.283, 9.812], [0.654, 2.677, 10.958], [4.989, 0.229, 13.775], [7.532, 3.424, 6.888], [4.078, 4.01, 12.324], [3.947, 5.738, 9.126], [5.308, 9.598, 6.015], [4.627, 8.132, 5.664], [0.841, 7.464, 6.767], [4.285, 0.281, 5.598], [7.946, 1.972, 10.604], [0.377, 8.774, 16.485], [10.13, 1.798, 11.968], [8.582, 1.156, 11.87], [4.343, 5.45, 5.911], [10.305, 6.908, 9.392], [8.885, 5.729, 11.378], [7.935, 4.652, 10.544], [2.588, 6.034, 12.597], [2.534, 6.59, 17.988], [2.742, 5.267, 10.178], [4.053, 10.061, 11.361], [1.712, 0.873, 5.533], [2.504, 7.6, 12.889], [8.878, 5.242, 12.878], [3.774, 3.081, 21.589], [7.087, 4.701, 17.903], [2.352, 10.327, 14.949], [8.975, 8.328, 23.543], [1.46, 4.972, 18.235], [10.272, 3.076, 23.172], [2.36, 8.329, 22.071], [5.024, 3.077, 23.173], [6.495, 10.077, 21.781], [9.544, 3.355, 19.625], [5.265, 5.134, 18.999], [9.024, 6.576, 21.586], [9.088, 10.275, 19.561], [8.974, 1.33, 23.543], [10.271, 6.576, 23.171], [10.273, 10.076, 23.172], [7.608, 1.327, 22.068], [6.473, 1.039, 17.756], [2.724, 8.324, 20.073], [4.291, 3.252, 19.188], [8.511, 3.043, 17.903], [9.024, 10.076, 21.586], [3.726, 8.33, 23.547], [7.894, 3.912, 13.969], [10.223, 1.447, 20.086], [3.725, 4.834, 23.548], [2.359, 4.83, 22.072], [3.822, 6.611, 19.51], [2.541, 1.205, 19.849], [0.916, 4.827, 23.594], [3.725, 1.33, 23.546], [8.975, 4.829, 23.544], [1.246, 6.579, 21.783], [0.275, 10.497, 18.209], [9.025, 3.077, 21.585], [6.168, 8.326, 23.592], [0.651, 2.998, 18.338], [6.497, 3.076, 21.783], [1.261, 4.457, 16.154], [5.023, 10.076, 23.173], [9.432, 0.101, 16.212], [4.909, 1.266, 19.153], [6.167, 1.327, 23.594], [9.711, 3.224, 14.397], [1.246, 3.077, 21.784], [1.246, 10.079, 21.784], [7.61, 4.827, 22.068], [0.031, 1.684, 16.178], [2.358, 1.328, 22.072], [9.243, 6.588, 19.339], [0.115, 5.077, 19.938], [7.608, 8.328, 22.068], [3.97, 9.878, 19.361], [3.154, 3.586, 17.607], [7.633, 1.107, 19.773], [3.774, 10.078, 21.588], [5.022, 6.576, 23.172], [6.495, 6.577, 21.781], [3.775, 6.58, 21.588], [7.655, 1.002, 15.791], [5.668, 9.698, 17.971], [0.917, 8.327, 23.596], [7.964, 4.813, 19.807], [5.217, 8.049, 19.561], [9.888, 3.646, 16.369], [2.793, 2.328, 14.869], [2.782, 4.741, 19.913], [0.917, 1.326, 23.596], [7.46, 6.804, 18.043], [6.167, 4.826, 23.594], [7.992, 8.426, 19.926], [8.178, 9.94, 17.76], [5.881, 6.87, 11.906], [1.087, 1.415, 18.971], [1.499, 3.651, 11.949], [7.739, 1.549, 13.194], [4.104, 8.093, 13.082], [0.915, 1.531, 13.987], [1.59, 7.715, 14.165], [6.161, 5.282, 13.326], [3.732, 0.834, 15.076], [6.315, 8.913, 12.323], [6.708, 8.351, 18.617], [2.885, 3.79, 15.844], [1.111, 9.136, 14.926], [6.366, 1.254, 14.56], [0.1, 8.114, 18.992], [7.885, 4.483, 15.861], [5.924, 3.073, 17.85], [10.222, 10.163, 14.417], [9.847, 5.409, 17.682], [5.168, 1.132, 16.041]]}, "structure_after_r2SCAN": {"cell_angstrom": [10.5, 10.5, 29.0], "elements": "O Si O Si O O O O O O Si O Si O O O O Si O Si O O O Si O O Si O O O O Si Si Si O O Si O Si O O O O O O O Si Si Si O Si O Si Si O Si O O O O Si O Si Si O O O O O O Si O O Hf O O Hf Hf Hf Hf O Hf O O Hf O Hf Hf Hf Hf O Hf O O O Hf O O Hf Hf O O O O O O O O O O O Hf Hf O O O O O Hf O Hf Hf O Hf Hf O O O Hf O O O O O O O Hf O O O O O O O Lu Al O O O Lu O O Al O Al Al Al Al O O O O O O", "tags": "01110011101001001010010001100110000011100011000111010000011110111111101121121222211212222111122112211222212212121121222121121112222112111112121111111111111111111111", "positions_angstrom": [[3.092, 1.121, 7.77], [2.501, 9.899, 11.143], [5.152, 6.136, 10.114], [8.412, 8.691, 10.731], [2.183, 6.984, 5.979], [3.866, 6.94, 8.02], [1.736, 2.138, 9.848], [9.747, 8.38, 9.81], [6.03, 2.831, 14.096], [9.058, 6.115, 8.688], [1.184, 8.79, 17.86], [5.565, 9.463, 7.612], [1.804, 0.98, 8.736], [10.401, 6.064, 10.794], [3.583, 2.873, 5.956], [0.832, 9.074, 6.618], [10.131, 3.458, 9.999], [8.568, 6.41, 7.178], [2.006, 10.132, 9.614], [7.041, 9.083, 8.174], [3.903, 4.361, 8.253], [2.168, 8.304, 11.416], [1.005, 6.893, 8.291], [4.42, 4.039, 6.739], [9.868, 6.897, 6.289], [8.101, 7.166, 11.402], [4.993, 9.509, 12.524], [9.535, 0.22, 5.61], [8.294, 2.97, 8.239], [1.902, 0.378, 12.24], [2.721, 9.285, 17.855], [8.001, 0.454, 6.142], [0.483, 0.132, 6.344], [3.167, 1.306, 6.165], [6.786, 10.088, 5.404], [8.024, 4.979, 6.555], [2.873, 4.61, 11.678], [4.164, 4.526, 14.919], [5.025, 4.068, 13.66], [7.524, 7.674, 7.42], [7.779, 2.079, 5.964], [0.487, 0.898, 7.791], [7.146, 8.941, 9.752], [8.783, 10.027, 11.559], [7.997, 10.326, 7.671], [5.934, 3.531, 6.946], [3.774, 6.914, 6.375], [8.54, 3.272, 9.804], [0.697, 2.709, 10.931], [5.098, 0.168, 13.681], [7.532, 3.424, 6.888], [4.161, 3.778, 12.273], [3.947, 5.738, 9.126], [5.308, 9.598, 6.015], [4.627, 8.132, 5.664], [0.841, 7.464, 6.767], [4.285, 0.281, 5.598], [8.029, 1.943, 10.59], [0.526, 8.545, 16.387], [10.24, 1.747, 11.906], [8.68, 1.119, 11.838], [4.343, 5.45, 5.911], [10.306, 6.9, 9.399], [8.927, 5.699, 11.403], [7.98, 4.623, 10.556], [2.983, 5.946, 12.57], [2.732, 6.305, 17.914], [2.765, 5.214, 10.178], [4.15, 10.014, 11.242], [1.712, 0.873, 5.533], [2.644, 7.505, 12.745], [8.947, 5.182, 12.889], [3.959, 2.81, 21.524], [7.207, 4.441, 17.885], [2.485, 10.1, 14.927], [9.159, 8.056, 23.478], [1.627, 4.72, 18.174], [10.456, 2.805, 23.106], [2.545, 8.058, 22.006], [5.208, 2.806, 23.108], [6.68, 9.806, 21.716], [9.708, 3.072, 19.571], [5.415, 4.848, 18.978], [9.208, 6.305, 21.52], [9.291, 10.008, 19.489], [9.159, 1.058, 23.478], [10.456, 6.305, 23.106], [10.457, 9.804, 23.107], [7.793, 1.056, 22.003], [6.631, 0.767, 17.732], [2.891, 8.045, 20.005], [4.429, 2.952, 19.148], [8.685, 2.858, 17.831], [9.208, 9.804, 21.521], [3.91, 8.058, 23.482], [7.995, 3.786, 13.939], [10.428, 1.165, 20.032], [3.91, 4.562, 23.482], [2.544, 4.559, 22.007], [3.991, 6.328, 19.455], [2.724, 0.979, 19.775], [1.1, 4.556, 23.528], [3.91, 1.059, 23.481], [9.16, 4.557, 23.479], [1.431, 6.308, 21.717], [0.435, 10.312, 18.072], [9.21, 2.806, 21.52], [6.353, 8.055, 23.526], [0.802, 2.751, 18.271], [6.681, 2.805, 21.718], [1.42, 4.222, 16.093], [5.207, 9.805, 23.107], [9.56, -0.075, 16.135], [5.095, 0.974, 19.137], [6.352, 1.055, 23.529], [9.825, 3.116, 14.324], [1.43, 2.806, 21.719], [1.431, 9.808, 21.718], [7.794, 4.556, 22.003], [0.132, 1.521, 16.068], [2.543, 1.057, 22.007], [9.409, 6.338, 19.258], [0.261, 4.814, 19.85], [7.793, 8.056, 22.003], [4.133, 9.597, 19.303], [3.318, 3.304, 17.544], [7.847, 0.874, 19.716], [3.959, 9.807, 21.523], [5.207, 6.305, 23.106], [6.68, 6.305, 21.716], [3.959, 6.308, 21.522], [7.78, 0.82, 15.733], [5.837, 9.421, 17.919], [1.102, 8.056, 23.53], [8.14, 4.557, 19.751], [5.377, 7.775, 19.514], [10.02, 3.493, 16.299], [2.921, 2.111, 14.8], [2.931, 4.471, 19.855], [1.102, 1.055, 23.53], [7.605, 6.534, 17.999], [6.352, 4.554, 23.528], [8.154, 8.174, 19.851], [8.348, 9.748, 17.694], [5.884, 6.783, 11.924], [1.268, 1.18, 18.898], [1.56, 3.642, 11.94], [7.866, 1.508, 13.177], [4.184, 8.107, 13.036], [1.02, 1.365, 13.929], [1.582, 7.585, 13.902], [6.213, 5.14, 13.27], [3.852, 0.619, 15.036], [6.408, 8.852, 12.248], [6.855, 8.069, 18.573], [3.028, 3.55, 15.799], [1.217, 8.949, 14.823], [6.469, 1.129, 14.546], [0.224, 7.961, 18.923], [7.988, 4.313, 15.833], [6.083, 2.788, 17.845], [10.334, 9.993, 14.345], [10.059, 5.261, 17.587], [5.287, 0.903, 16.006]]}, "run_times": ["melt and quench of 2 cells with the learned potential PET-MAD, 64 runs (164 atoms): 2,126 to 6,002 s each on 4 vCPUs (AMD EPYC, Intel Xeon).", "r²SCAN relaxation, 128 runs (164 atoms): 113 to 1,000 s each on 16 vCPUs (AMD EPYC, Intel Xeon).", "HSE06 single point, 4 runs (164 atoms): 379 to 558 s each on 16 vCPUs (AMD EPYC)."]}